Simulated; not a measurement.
{"property": "migration barrier of a dopant or an impurity", "host": "YF3", "host_structure": "orthorhombic", "guest": "Ge", "defect": "interstitial Ge", "charge": 4, "unpaired_electrons": 0, "choice_of_charge": "A rough first look in r²SCAN tried the charges +4, +2 and 0. This one was taken as the lowest of those over part of the gap. It needn't be the stable one at a given Fermi level.", "definition": "The highest point of the lowest path that was found on which the guest can travel without end in at least one direction, counted from the defect's lowest form (a form is a relaxed local minimum), at a fixed charge and spin. As for diffusion in equilibrium, the path needn't pass through that form, though a guest that starts there has to get out of it first. The guest may take a host atom's site while that atom stays beside it (within 3.3 Å for the lowest form, unless the path has a lower one, and about 4.6 Å on the way, or 0.3 Å more in the larger cell). It leaves out the energy to form the defect, and any trapping at others.", "method": "Plane-wave PAW DFT in our DFT code, on the host's r²SCAN lattice, with the supercell fixed and all atoms free. Forms were relaxed from many starts and joined by climbing-image elastic bands, in r²SCAN at 420 eV, in 64 sites with one mean-value k-point. The search then went on from its low forms and hops in 256 sites with the Γ point. In all it took 221 relaxations and 184 bands in r²SCAN. r²SCAN's barrier is from single points on the deciding structures, at 520 eV with one mean-value k-point. HSE06's adds to each of those the change from r²SCAN to HSE06 in the 64-site cell, where both relaxed the forms and the bands. HSE06 had no search of its own. The barrier has no spin polarisation. Single points at 420 eV, with the searches' k-points, then tested the lowest form and the highest saddle against r²SCAN's triplet and, if that lay under 2.5 eV above, against a start with opposite spins. Warnings about magnetism can come from those. A charged cell has a uniform background, and no correction, which would nearly cancel in a barrier. There is no zero-point, thermal, spin–orbit or added dispersion term.", "known_errors": "Against measured barriers of interstitials, r²SCAN missed 13 in covalent semiconductors, mostly silicon, by 0.11 eV on average (at worst 0.75 too low); 5 of H, Li and He in TiO₂, SnO₂ and In₂O₃ by 0.42 eV on average (at worst 1.15 too low); and 10 loosely measured ones, most in nitrides, by 0.43 eV on average (at worst 1.15 too low). HSE06 did about as well. None was of a halogen or in HfO₂, ZrO₂ or Al₂O₃, and a measured barrier can include trapping or be along a harder direction. The search can miss a lower form or path. A second one, with other random starts and twice the effort, moved 3 of 97 barriers by over 0.1 eV. VASP, on the same structures, came within 0.02 eV of 18 r²SCAN barriers of closed-shell defects in hosts with a gap, on average, and 0.11 at worst.", "migration_barrier_eV": {"r2SCAN": 1.97, "HSE06": 1.91}, "r2SCAN_barrier_is_for_travel": "along [0 1 0]", "directions": {"about": "These are r²SCAN's as relaxed, and those by extent count from form A. Directions and planes are in the conventional cell, and stand for their equivalents, which together may span more dimensions than one path does. All but the lowest had a lighter search, and so are upper bounds.", "r2SCAN_barriers_by_extent_of_travel_eV": {"along [0 1 0]": 1.97, "in all three dimensions": 2.41}}, "path": {"about": "Structures and energies here are r²SCAN's as relaxed, before the final single points, and energies count from form A. A letter stands for all of a form's copies by symmetry, and a hop may be taken either way. Up to five of the lowest forms are listed, with those on the path. Other atoms than those named may lie well off their sites.", "forms": {"A": {"r2SCAN_energy_eV": 0.0, "is": "Ge between the sites. Nearest to the guest are 6 F at 1.78 to 1.79 Å."}, "B": {"r2SCAN_energy_eV": 1.15, "is": "Ge between the sites. Nearest to the guest are 6 F at 1.75 to 1.82 Å."}, "C": {"r2SCAN_energy_eV": 1.22, "is": "Ge between the sites. Nearest to the guest are 6 F at 1.79 to 1.86 Å."}, "D": {"r2SCAN_energy_eV": 1.32, "is": "Ge between the sites. Nearest to the guest are 6 F at 1.74 to 1.83 Å."}, "E": {"r2SCAN_energy_eV": 1.35, "is": "Ge between the sites. Nearest to the guest are 6 F at 1.76 to 1.85 Å."}, "F": {"r2SCAN_energy_eV": 1.59, "is": "Ge between the sites. Nearest to the guest are 6 F at 1.74 to 1.87 Å."}, "G": {"r2SCAN_energy_eV": 1.7, "is": "Ge between the sites, with a displaced Y atom 3.1 Å from it. Nearest to the guest are 6 F at 1.75 to 1.89 Å."}}, "hops": [{"hop": 1, "between": ["D", "A"], "largest_moves": "Ge by 1.3 Å, Y by 1.1 Å and F by 1.0 Å", "r2SCAN_energies_along_it_eV": [1.32, 1.97, 1.43, 0.36, 0.0], "is_the_highest": true}, {"hop": 2, "between": ["G", "D"], "largest_moves": "F by 1.1 Å, Ge by 1.0 Å and F by 0.9 Å", "r2SCAN_energies_along_it_eV": [1.7, 1.92, 1.93, 1.81, 1.41, 1.33, 1.32]}, {"hop": 3, "between": ["F", "G"], "largest_moves": "F by 0.9 Å and Ge by 0.5 Å", "r2SCAN_energies_along_it_eV": [1.59, 1.68, 1.9, 1.76, 1.7]}, {"hop": 4, "between": ["F", "F"], "largest_moves": "Y by 1.4 Å and Ge by 0.5 Å", "r2SCAN_energies_along_it_eV": [1.59, 1.74, 1.87, 1.82, 1.67, 1.59]}], "a_sequence_of_hops_that_repeats": [1, 2, 3, 4, 3, 2, 1], "at_the_highest_saddle": "Nearest to the guest are 5 F at 1.75 to 1.91 Å and 1 F at 2.13 Å."}, "r2SCAN_as_relaxed_by_sites_in_the_supercell_eV": {"64": 2.1, "256": 1.97, "64, for the larger cell's form and saddle": 2.07}, "structures": {"about": "The cells are the host's r²SCAN ones. The atoms are those within 4.5 Å of the guest, in Å from it, as r²SCAN relaxed them. The saddle needn't lie beside the lowest form.", "space_group": "Pnma (62)", "conventional_cell_ang": [[6.374, 0.0, 0.0], [0.0, 6.862, 0.0], [0.0, 0.0, 4.377]], "supercell_ang": [[12.748, 0.0, -8.754], [-12.748, 0.0, -8.754], [0.0, 13.723, 8.754]], "lowest_form": ["Ge 0.00 0.00 0.00", "F 0.26 1.66 0.57", "F -0.26 -1.67 -0.57", "F -1.61 0.45 -0.63", "F 1.61 -0.45 0.63", "F 0.88 0.43 -1.50", "F -0.88 -0.43 1.50", "F 0.96 0.43 2.84", "F -0.96 -0.43 -2.84", "Y -2.50 -2.01 0.42", "Y 2.50 2.01 -0.42", "Y 1.12 -1.92 2.54", "Y -1.13 1.92 -2.55", "Y -0.84 1.89 2.75", "Y 0.84 -1.89 -2.75", "F -0.85 -2.91 1.68", "F 0.85 2.91 -1.69", "F -2.11 2.92 -0.68", "F 2.11 -2.92 0.67", "F 2.83 -1.69 -1.70", "F -2.83 1.69 1.70", "F 3.27 1.68 1.70", "F -3.27 -1.68 -1.70", "F 4.05 0.42 -0.52", "F -4.05 -0.42 0.51", "F 1.10 3.02 2.72", "F -1.10 -3.02 -2.73", "F -1.02 3.83 1.63", "F 1.02 -3.83 -1.63", "F 3.24 -1.58 2.52", "F -3.24 1.57 -2.52", "F -2.15 0.41 3.83", "F 2.15 -0.41 -3.83", "Y 4.05 -1.76 0.23", "Y -4.05 1.76 -0.23", "F -0.26 -1.68 4.13", "F 0.26 1.68 -4.14"], "highest_saddle": ["Ge 0.00 0.00 0.00", "F -0.65 1.62 -0.17", "F 0.66 -1.20 1.12", "F 1.34 0.07 -1.21", "F -1.71 -0.64 0.09", "F 1.37 0.99 0.88", "F 0.01 -1.85 -1.06", "F -0.91 0.30 2.05", "F -1.11 0.19 -2.10", "Y 2.14 -2.38 -0.28", "Y -1.36 -2.35 1.82", "Y 0.46 2.03 2.59", "Y -2.75 1.58 -1.08", "F 1.79 2.57 -1.27", "Y 0.65 1.50 -3.00", "F 0.74 -0.75 -3.47", "F 0.60 -3.50 1.01", "F 3.65 -0.68 -0.08", "F 0.72 3.56 0.98", "F -1.26 2.67 -2.39", "F -1.54 2.78 2.11", "F 1.90 0.31 3.32", "Y -1.09 -2.09 -3.16", "F -3.56 1.29 1.13", "F -2.39 -3.24 0.01", "F -0.04 -2.06 3.49", "Y 3.73 1.39 -1.00", "F 3.00 -2.11 1.94", "F 3.01 -2.04 -2.33", "F -2.45 3.58 -0.17", "F -3.48 -1.90 1.85", "F -3.17 -2.01 -2.29", "F 2.84 1.24 -3.16", "F -4.35 0.05 -1.11"]}, "warnings_in_any_run_including_those_set_aside": {"cutoff_below_recommended": "The cutoff of 420 eV is below the recommended 500 eV.", "neb_end_point": "The last end point is at least 1.694 eV higher than another geometry on the same side of the energy maximum, so the barrier from this end point is underestimated.", "barrier_in_doubt": "The path is highest at an end point, so it has no barrier, to the accuracy of force_tolerance.", "changed_orbitals": "An atom's p, d or f electrons moved to other orbitals or atoms between two SCF runs."}, "run_times": ["a first look at one charge, with several r²SCAN relaxations side by side, in our DFT code (65 atoms): 157 s on 16 vCPUs (AMD EPYC).", "a stretch of the search, which is many r²SCAN relaxations and elastic bands, in our DFT code, 4 runs (65 to 257 atoms): 2,303 to 6,240 s each on 16 vCPUs (AMD EPYC).", "r²SCAN single point, in our DFT code, 2 runs (65 atoms): 15 to 21 s each on 16 vCPUs (AMD EPYC).", "r²SCAN single point, at the higher cutoff and on the finer mesh, in our DFT code, 4 runs (257 atoms): 79 to 102 s each on 16 vCPUs (AMD EPYC).", "relaxations in r²SCAN and then in HSE06, in our DFT code (65 atoms): 52 s on 16 vCPUs (AMD EPYC).", "elastic bands in r²SCAN and then in HSE06, with their ends' relaxations, in our DFT code, 3 runs (65 atoms): 142 to 247 s each on 16 vCPUs (AMD EPYC).", "HSE06 single point, in our DFT code (65 atoms): 40 s on 16 vCPUs (AMD EPYC).", "r²SCAN single points that test a closed shell against spin-polarised states, in our DFT code, 3 runs (65 to 257 atoms): 39 to 236 s each on 16 vCPUs (AMD EPYC)."]}